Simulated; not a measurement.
{"formula": "InGa3O6", "space_group": "P-1", "property": "dielectric response", "method": {"name": "r²SCAN perturbation theory, at 0 K", "program": "dft", "known_error": "In our tests against measurements, in r²SCAN, electronic permittivities of main-group and closed-shell compounds were typically 4% too high (65 crystals), and static ones under 20 were 4% off (85, mostly measured at room temperature)."}, "notes": ["The indices and the reflectance, at normal incidence, hold well below the gap and above the vibrations, and the polarisability is by Clausius and Mossotti's relation. A single permittivity is a mean over directions, and the single index and the reflectance follow from the mean electronic permittivity. The principal indices are listed lowest first, and the birefringence is their spread.", "Tensors have x along a and y in the plane of a and b, and a Born tensor is that of the atom at its site's listed position, with a row for each direction of the field. An element's sites are numbered in the structure's order.", "The listed frequencies are harmonic, at Γ and transverse, with each degenerate set given once. Stability away from Γ wasn't calculated.", "The remaining notes are on the crystal's structure and ground state.", "The gap in r²SCAN is typically 20 to 30% too narrow, by our tests."], "values": {"static_permittivity": 10.7, "electronic_permittivity": 3.85, "ionic_permittivity": 6.86, "refractive_index": 1.96, "principal_refractive_indices": [1.935, 1.962, 1.987], "birefringence": 0.051, "reflectance_below_the_gap": 0.105, "electronic_polarisability_Å3_per_formula_unit": 13.2, "static_permittivity_tensor": [[9.41, -0.1, -0.05], [-0.1, 10.7, 0.2], [-0.05, 0.2, 12.0]], "electronic_permittivity_tensor": [[3.95, 0.01, 0], [0.01, 3.75, -0.02], [0, -0.02, 3.85]], "born_charges_e": [{"site": "In", "mean": 3.27, "tensor": [[3.43, 0.03, 0], [0.02, 3.24, -0.33], [0.01, -0.21, 3.15]]}, {"site": "Ga1", "mean": 2.89, "tensor": [[2.96, -0.02, 0.04], [-0.01, 2.63, 0.31], [-0.08, 0.16, 3.07]]}, {"site": "Ga2", "mean": 2.92, "tensor": [[2.96, 0.02, -0.03], [0, 2.7, 0.29], [0.08, 0.19, 3.08]]}, {"site": "Ga3", "mean": 3.32, "tensor": [[3.47, -0.02, -0.01], [-0.01, 3.28, -0.31], [-0.02, -0.18, 3.21]]}, {"site": "O1", "mean": -2.17, "tensor": [[-1.96, 0.02, 0.06], [0.03, -2.24, -0.24], [0.09, -0.26, -2.3]]}, {"site": "O2", "mean": -2.0, "tensor": [[-2.41, 0.03, -0.01], [0, -2.14, 0.15], [-0.01, 0.16, -1.44]]}, {"site": "O3", "mean": -2.02, "tensor": [[-2.08, 0.02, 0.09], [0, -1.44, 0.08], [0.07, 0.06, -2.55]]}, {"site": "O4", "mean": -2.02, "tensor": [[-2.11, -0.02, -0.09], [0, -1.44, 0.07], [-0.07, 0.04, -2.53]]}, {"site": "O5", "mean": -2.01, "tensor": [[-2.31, -0.04, 0.01], [-0.01, -2.3, 0.19], [0.01, 0.24, -1.42]]}, {"site": "O6", "mean": -2.18, "tensor": [[-1.95, -0.02, -0.06], [-0.02, -2.29, -0.21], [-0.09, -0.21, -2.29]]}], "infrared_active_frequencies_cm-1": [113, 141, 144, 165, 188, 200, 235, 253, 278, 285, 310, 320, 329, 339, 386, 402, 458, 465, 525, 567, 598, 620, 629, 638, 694, 713, 729], "permittivity_that_each_adds": [0.12, 0.09, 0.03, 0.09, 0.06, 1.18, 1.28, 0.03, 0.08, 0.06, 0.58, 0.25, 0.22, 0.01, 0.28, 0.74, 0.56, 0.18, 0.01, 0.61, 0.0, 0.01, 0.19, 0.11, 0.01, 0.02, 0.07], "other_optical_frequencies_cm-1": [85, 107, 123, 133, 138, 159, 178, 184, 194, 253, 267, 282, 310, 324, 335, 357, 387, 390, 434, 445, 482, 575, 579, 587, 603, 622, 641, 685, 724, 740], "highest_polar_longitudinal_frequency_cm-1": 779}, "structure": {"cell": {"a": 6.289, "b": 6.498, "c": 6.677, "alpha": 72, "beta": 61.95, "gamma": 75.79}, "sites": [["In", "2i", 0.0768, 0.3118, 0.195], ["Ga", "2i", 0.1081, 0.1729, 0.7089], ["Ga", "2i", 0.4052, 0.8117, 0.2941], ["Ga", "2i", 0.4222, 0.6883, 0.8169], ["O", "2i", 0.0628, 0.6664, 0.0614], ["O", "2i", 0.1295, 0.9665, 0.2635], ["O", "2i", 0.2392, 0.3233, 0.4042], ["O", "2i", 0.3013, 0.6778, 0.6035], ["O", "2i", 0.3683, 0.0101, 0.7688], ["O", "2i", 0.4555, 0.3527, 0.9321]], "relaxed_in": "r²SCAN", "starting_structure": "an ordered model of a disordered alloy, made by putting other elements into a structure from the Materials Project or the Crystallography Open Database and relaxing it with the learned potential PET-OMat"}, "ground_state": {"method": "r²SCAN", "program": "dft", "energy_above_hull_meV_per_atom": 12, "magnetic_order": "none"}, "notes_on_the_results": {"notes": ["Of the 6.86 that the ions add to the mean permittivity, 1.28 comes from the vibration at 235 cm⁻¹ (kinetic energy 62% O and 34% Ga), 1.18 from that at 200 cm⁻¹ (61% O and 39% Ga) and 0.74 from that at 402 cm⁻¹ (90% O). The lowest vibration that adds 0.1 or more is at 113 cm⁻¹ (48% Ga, 41% In and 11% O), and adds 0.12. The polar vibrations' mean frequency, weighted by what each adds and taken over inverse squares, is 264 cm⁻¹.", "The lowest optical vibration's kinetic energy is 53% In and 38% Ga, and the highest one's 97% O.", "The structure's symmetry forbids piezoelectricity."]}, "run_times": {"this_property": ["r²SCAN DFPT Γ-point phonons, permittivity and Born charges with their ground state (20 atoms, 80 k-points, 80-point k-mesh for the density and further k-points of its own for the field's response): 2.5 min on 16 vCPUs (AMD EPYC)."]}}